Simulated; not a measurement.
{"formula": "ScMnPt2", "space_group": "I4/mmm", "property": "orbital make-up of the electronic states", "method": {"name": "r²SCAN, with Löwdin's projections of the states", "program": "our DFT code", "known_error": "In our tests on 61 crystals, our DFT code and VASP agreed within 0.05 eV on a centre and 1 point on a share nine times in ten, but another choice of orbitals often changes a share by 10 to 60% of itself, and typically moves a centre by 0.1 eV, or by 0.3 for an early metal's d and 0.7 for a metal's p."}, "notes": ["Our DFT code projects the states on free atoms' orbitals, made orthogonal by Löwdin's method, and our own script averages over energy, so counts and shares are approximate.", "A shell's centre is the mean energy of the middle 80% of its filled states, over all its element's atoms, and its marks are the means around their 10% and 90% points. Its count includes its share of the bonds, so a formally empty shell has one too.", "Energies are from the Fermi level, and states are counted down to −12 eV, or −17 for Sc 3d. A shell may have gaps between its marks, so its centre is a mean and needn't be a level. Weight in a distant band can pull a mark far out, and the centre too.", "Densities of states are of both spins, and are converged to about 5%, except beside narrow peaks and in dips. Those at the Fermi level are averaged over about 0.1 eV, so beside a steep edge they take in its tail.", "The rest of the states lies in shells that aren't named, such as most elements' outer s, or in no orbital, as between the atoms. Most metals' empty p shells aren't projected on, so their neighbours' counts and shares take in part of that weight.", "The d shell of Sc is wide enough to take in part of the neighbours' states, so its weight in the filled states and at the Fermi level can be too high.", "These states are calculated without spin–orbit coupling, which would split Pt 5d.", "The remaining notes are on the crystal's structure and ground state.", "r²SCAN can give a metal moments that are too large, or that the real one lacks, and can choose the wrong order."], "structure": {"cell": {"a": 4.183, "c": 7.37}, "sites": [["Sc", "2a", 0, 0, 0], ["Mn", "2b", 0, 0, 0.5], ["Pt", "4d", 0, 0.5, 0.25]], "relaxed_in": "r²SCAN", "starting_structure": "a calculated one from the Alexandria database"}, "values": {"filled_shells": {"Sc 3d": {"electrons_per_atom": 1.9, "centre_eV": -3.2, "lower_mark_eV": -5.7, "upper_mark_eV": -0.6}, "Mn 3d": {"electrons_per_atom": 5.4, "centre_eV": -3.5, "lower_mark_eV": -5.3, "upper_mark_eV": -1.7}, "Pt 5d": {"electrons_per_atom": 9.0, "centre_eV": -3.88, "lower_mark_eV": -5.5, "upper_mark_eV": -2.2}}, "states_at_the_fermi_level_per_eV_per_atom": 0.32, "mean_states_per_eV_per_atom_in_ranges_from_the_fermi_level": {"−1.5 to 0 eV": 0.38, "−0.3 to 0 eV": 0.29, "0 to 0.3 eV": 0.4, "0 to 1.5 eV": 0.79}, "shares_at_the_fermi_level_percent": {"Sc 3d": 31, "Mn 3d": 18, "Pt 5d": 17, "the rest": 34}, "states_at_the_fermi_level_per_eV_per_atom_of_its_element": {"Sc 3d": 0.39, "Mn 3d": 0.23, "Pt 5d": 0.11}}, "ground_state": {"method": "r²SCAN", "program": "our DFT code", "energy_above_hull_meV_per_atom": 35, "magnetic_order": "ferromagnetic"}, "notes_on_the_results": {"notes": ["Within 1.5 eV of the Fermi level the density of states, per eV and atom and averaged over about 0.1 eV, is highest (1.03) at +1.15 eV. Within 1.5 eV of the Fermi level it is lowest (0.28) at −0.30 eV.", "The remaining notes are on the crystal's structure and ground state.", "The crystal lies 35 meV per atom above another structure of this formula, one from OQMD in space group P4/mmm."]}, "run_times": {"this_property": ["Our DFT code, r²SCAN single point with density of states (4 atoms, 10×10×10 k-mesh, 18×18×18 k-mesh for the density of states, spin-polarised): 17 s on 16 vCPUs (Intel Xeon)."]}}